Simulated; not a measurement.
{"series": "The antiphase boundary on (0 1 1), with the vector 1/2[1 0 0], in fluorite conductors", "what_changes": "the conductor", "about": "These values are gathered from the members' own records, and the series may have further members that aren't given here. A pair of members is compared in the methods that have both. The methods disagree on it if two put it in opposite orders, each by more than any stated margin, and it's otherwise too close to tell if one is within that margin. Signs are counted likewise. A percentage is null where the mean size is within the margin. Agreement between methods doesn't show that they're right.", "quantities": [{"quantity": "the specific resistance at 300 K, in fΩ m²", "methods_and_checks": ["Plane-wave DFT, of a sharp fault that r²SCAN relaxed. A resistance is from the Landauer transmission, and leaves out the perfect crystals' ballistic one. We found no usable measurement of the resistance of a boundary or fault in such a compound. On elemental metals' clean boundaries this method missed its lab check, as in earlier studies, since real polycrystals resisted up to several times as much. These energies haven't been compared with measurements."], "members": [{"member": "AuAl2 (fluorite)", "r²SCAN": 0.63, "PBEsol": 0.586, "LAK": 0.638, "PBEsol+SOC": 0.694}, {"member": "CoSi2 (fluorite)", "r²SCAN": 1.28, "PBEsol": 1.27, "LAK": 1.3}, {"member": "NiSi2 (fluorite)", "r²SCAN": 0.855, "PBEsol": 0.765, "LAK": 0.898}, {"member": "PtAl2 (fluorite)", "r²SCAN": 0.872, "PBEsol": 0.8, "LAK": 0.89, "PBEsol+SOC": 0.919}], "agreement": {"margin": 0.04, "all methods": {"on_each_member's_sign": {"agree": 4, "disagree": 0}, "on_each_pair's_order": {"agree": 5, "disagree": 0, "too_close_to_tell": 1}}, "PBEsol against r²SCAN": {"on_each_member's_sign": {"agree": 4, "disagree": 0}, "on_each_pair's_order": {"agree": 5, "disagree": 0, "too_close_to_tell": 1}, "mean_difference": -0.054, "mean_absolute_difference_as_percent_of_the_mean_size": 5.9, "mean_absolute_difference_in_changes_between_members_as_percent_of_their_mean_size": 13.6}, "LAK against r²SCAN": {"on_each_member's_sign": {"agree": 4, "disagree": 0}, "on_each_pair's_order": {"agree": 5, "disagree": 0, "too_close_to_tell": 1}, "mean_difference": 0.0223, "mean_absolute_difference_as_percent_of_the_mean_size": 2.4, "mean_absolute_difference_in_changes_between_members_as_percent_of_their_mean_size": 5.4}, "PBEsol+SOC against r²SCAN": {"on_each_member's_sign": {"agree": 2, "disagree": 0}, "on_each_pair's_order": {"agree": 1, "disagree": 0}, "mean_difference": 0.0555, "mean_absolute_difference_as_percent_of_the_mean_size": 7.4, "mean_absolute_difference_in_changes_between_members_as_percent_of_their_mean_size": 7.0}}}, {"quantity": "the energy, in J/m²", "methods_and_checks": ["Plane-wave DFT, of a sharp fault that r²SCAN relaxed. A resistance is from the Landauer transmission, and leaves out the perfect crystals' ballistic one. We found no usable measurement of the resistance of a boundary or fault in such a compound. On elemental metals' clean boundaries this method missed its lab check, as in earlier studies, since real polycrystals resisted up to several times as much. These energies haven't been compared with measurements."], "members": [{"member": "AuAl2 (fluorite)", "r²SCAN": 0.685, "PBEsol": 0.603, "RPBE": 0.57}, {"member": "CoSi2 (fluorite)", "r²SCAN": 0.376, "PBEsol": 0.313, "RPBE": 0.344}, {"member": "NiSi2 (fluorite)", "r²SCAN": 1.129, "PBEsol": 0.947, "RPBE": 0.867}, {"member": "PtAl2 (fluorite)", "r²SCAN": 0.459, "PBEsol": 0.414, "RPBE": 0.449}], "agreement": {"margin": 0.02, "all methods": {"on_each_member's_sign": {"agree": 4, "disagree": 0}, "on_each_pair's_order": {"agree": 6, "disagree": 0}}, "PBEsol against r²SCAN": {"on_each_member's_sign": {"agree": 4, "disagree": 0}, "on_each_pair's_order": {"agree": 6, "disagree": 0}, "mean_difference": -0.093, "mean_absolute_difference_as_percent_of_the_mean_size": 14.0, "mean_absolute_difference_in_changes_between_members_as_percent_of_their_mean_size": 17.3}, "RPBE against r²SCAN": {"on_each_member's_sign": {"agree": 4, "disagree": 0}, "on_each_pair's_order": {"agree": 6, "disagree": 0}, "mean_difference": -0.105, "mean_absolute_difference_as_percent_of_the_mean_size": 15.8, "mean_absolute_difference_in_changes_between_members_as_percent_of_their_mean_size": 33.8}}}]}